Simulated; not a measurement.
{"formula": "HoAu3", "space_group": "Pmmn", "property": "formation and cohesive energy", "units": {"formation energy": "eV per atom"}, "notes": ["The measured volume is a single paper's, mostly at room temperature, and other papers' can differ from it by 1 or 2%.", "These energies are for 0 K, without zero-point motion, and without spin–orbit coupling unless their method names it.", "The starting structure is a measured one from the Crystallography Open Database, with 8 atoms in the primitive cell.", "Our PAW files hold the 4f electrons of Ho in the core, as those of a trivalent ion, so its 4f moments and levels are left out unless a method treats that shell by name.", "A method without structure_from relaxed the crystal itself. Its time sums all of its runs on this crystal, with any search of magnetic orders. A method with structure_from starts from that ground state, whose runs its time leaves out, and so does one with relaxed_again_from, which then relaxes the crystal by its own method. Runs on elements and free atoms, which many crystals share, are mostly left out too. Machines differ, so like runs' times can differ severalfold. K-points are counted before symmetry."], "calculated": {"learned potentials": [{"method": "MACE-MPA-0 (a learned potential that was trained on PBE), at its own relaxed structure and not DFT's", "program": "UPET 0.3.1; MACE 0.3.16; ASE 3.30", "values": {"formation energy": -0.725}, "vCPU_hours": 0.16, "longest_run": "The learned potentials MACE-MPA-0, PET-MAD, PET-OMat and PET-OMATPES, relaxation in each (1 atom): 28 s on 4 vCPUs (AMD EPYC)", "time_is_shared_with": ["PET-OMat"]}, {"method": "PET-OMat (a learned potential that was trained on PBE), at its own relaxed structure and not DFT's", "program": "UPET 0.3.1; MACE 0.3.16; ASE 3.30", "values": {"formation energy": -0.745}, "vCPU_hours": 0.16, "longest_run": "The learned potentials MACE-MPA-0, PET-MAD, PET-OMat and PET-OMATPES, relaxation in each (1 atom): 28 s on 4 vCPUs (AMD EPYC)", "time_is_shared_with": ["MACE-MPA-0"]}], "the local density approximation": [{"method": "LDA", "program": "our DFT code", "notes": ["Its PAW files were made for PBE, and in tests two programs' LDA formation energies typically differed by 0.01 eV per atom, and by 0.02 in oxides."], "values": {"formation energy": -0.772}, "volume_above_measured_percent": -4.3, "vCPU_hours": 0.2, "longest_run": "Our DFT code, LDA relaxation (8 atoms, 240 k-points, 6 steps): 47 s on 4 vCPUs (AMD EPYC)"}], "GGAs": [{"method": "AM05", "program": "VASP 6.6.1", "values": {"formation energy": -0.727}, "volume_above_measured_percent": -1.5}, {"method": "BLYP", "program": "our DFT code", "values": {"formation energy": -0.801}, "volume_above_measured_percent": 12.8, "vCPU_hours": 0.16, "longest_run": "Our DFT code, BLYP relaxation (8 atoms, 240 k-points, 7 steps): 57 s on 4 vCPUs (AMD EPYC)"}, {"method": "PBE", "program": "VASP 6.6.1", "values": {"formation energy": -0.735}, "volume_above_measured_percent": 4.4}, {"method": "PBE", "program": "our DFT code", "values": {"formation energy": -0.735}, "volume_above_measured_percent": 4.4, "vCPU_hours": 0.22, "longest_run": "Our DFT code, PBE relaxation (8 atoms, 240 k-points, 6 steps): 40 s on 4 vCPUs (AMD EPYC)"}, {"method": "PBEsol", "program": "our DFT code", "values": {"formation energy": -0.746}, "volume_above_measured_percent": -1.4, "vCPU_hours": 0.22, "longest_run": "Our DFT code, PBEsol relaxation (8 atoms, 240 k-points, 6 steps): 46 s on 4 vCPUs (AMD EPYC)"}, {"method": "PBEsol", "program": "VASP 6.6.1", "values": {"formation energy": -0.746}, "volume_above_measured_percent": -1.3}, {"method": "revPBE", "program": "our DFT code", "values": {"formation energy": -0.725}, "volume_above_measured_percent": 6.9, "vCPU_hours": 0.23, "longest_run": "Our DFT code, revPBE relaxation (8 atoms, 240 k-points, 7 steps): 51 s on 4 vCPUs (AMD EPYC)"}, {"method": "RPBE", "program": "our DFT code", "values": {"formation energy": -0.721}, "volume_above_measured_percent": 7.9, "vCPU_hours": 0.23, "longest_run": "Our DFT code, RPBE relaxation (8 atoms, 240 k-points, 6 steps): 49 s on 4 vCPUs (AMD EPYC)"}], "GGAs with dispersion forces": [{"method": "BEEF-vdW", "program": "VASP 6.6.1", "values": {"formation energy": -0.716}, "volume_above_measured_percent": 7.7}, {"method": "optB86b-vdW", "program": "VASP 6.6.1", "values": {"formation energy": -0.769}, "volume_above_measured_percent": 1.3}, {"method": "optB88-vdW", "program": "VASP 6.6.1", "values": {"formation energy": -0.792}, "volume_above_measured_percent": 4.0}, {"method": "PBE+D3", "program": "our DFT code", "values": {"formation energy": -0.739}, "volume_above_measured_percent": 0.0, "vCPU_hours": 0.25, "longest_run": "Our DFT code, PBE+D3 relaxation (8 atoms, 240 k-points, 6 steps): 46 s on 4 vCPUs (AMD EPYC)"}, {"method": "rev-vdW-DF2", "program": "VASP 6.6.1", "values": {"formation energy": -0.771}, "volume_above_measured_percent": 1.7}, {"method": "revPBE+D3", "program": "our DFT code", "values": {"formation energy": -0.721}, "volume_above_measured_percent": -1.5, "vCPU_hours": 0.21, "longest_run": "Our DFT code, revPBE+D3 relaxation (8 atoms, 240 k-points, 6 steps): 47 s on 4 vCPUs (AMD EPYC)"}, {"method": "rVV10", "program": "VASP 6.6.1", "values": {"formation energy": -0.744}, "volume_above_measured_percent": 7.5}, {"method": "vdW-DF-cx", "program": "VASP 6.6.1", "values": {"formation energy": -0.765}, "volume_above_measured_percent": -0.6}, {"method": "vdW-DF2", "program": "VASP 6.6.1", "values": {"formation energy": -0.803}, "volume_above_measured_percent": 17.8}, {"method": "vdW-DF3-opt2", "program": "VASP 6.6.1", "values": {"formation energy": -0.774}, "volume_above_measured_percent": 1.2}, {"method": "BEEF-vdW, with its ensemble's spread", "program": "VASP 6.6.1", "relaxed_again_from": "r²SCAN", "uncertainty_of_the_calculation": {"formation energy": 0.1}, "values": {"formation energy": -0.716}}], "meta-GGAs": [{"method": "LAK", "program": "VASP 6.6.1", "values": {"formation energy": -0.718}, "volume_above_measured_percent": 10.8}, {"method": "MS2", "program": "VASP 6.6.1", "values": {"formation energy": -0.713}, "volume_above_measured_percent": -1.6}, {"method": "OFR2", "program": "VASP 6.6.1", "notes": ["In our tests this functional took one or more elements, which it isn't run on, to energies that seem too low by over 0.1 eV per atom. A compound could do the same."], "values": {"formation energy": -0.759}, "volume_above_measured_percent": -0.4}, {"method": "revTPSS", "program": "VASP 6.6.1", "notes": ["In our tests this functional took one or more elements, which it isn't run on, to energies that seem too low by over 0.1 eV per atom. A compound could do the same."], "values": {"formation energy": -0.7}, "volume_above_measured_percent": -1.1}, {"method": "r²SCAN", "program": "our DFT code", "values": {}, "volume_above_measured_percent": 1.8}, {"method": "r²SCAN", "program": "VASP 6.6.1", "values": {}, "volume_above_measured_percent": 2.0}, {"method": "r²SCAN+D3", "program": "our DFT code", "values": {"formation energy": -0.79}, "volume_above_measured_percent": -0.1, "vCPU_hours": 0.19, "longest_run": "Our DFT code, r²SCAN+D3 single point (8 atoms, 588 k-points): 21 s on 4 vCPUs (AMD EPYC)"}, {"method": "r²SCAN+D4", "program": "our DFT code", "values": {"formation energy": -0.785}, "volume_above_measured_percent": 0.7, "vCPU_hours": 0.21, "longest_run": "Our DFT code, r²SCAN+D4 single point (8 atoms, 588 k-points): 21 s on 4 vCPUs (AMD EPYC)"}, {"method": "r²SCAN+rVV10", "program": "our DFT code", "values": {}, "volume_above_measured_percent": -0.1}, {"method": "SCAN", "program": "VASP 6.6.1", "values": {"formation energy": -0.869}, "volume_above_measured_percent": -0.7}, {"method": "r²SCAN+rVV10, corrected for spin–orbit coupling", "program": "our DFT code", "structure_from": "r²SCAN+rVV10", "spin_orbit_shift_from": {}, "values": {}}, {"method": "r²SCAN, corrected for spin–orbit coupling", "program": "our DFT code", "structure_from": "r²SCAN", "spin_orbit_shift_from": {}, "values": {}}], "hybrid functionals": [{"method": "B3LYP", "program": "our DFT code", "values": {"formation energy": -0.802}, "volume_above_measured_percent": 8.9, "vCPU_hours": 1.3, "longest_run": "Our DFT code, B3LYP relaxation (8 atoms, 72 k-points, 6 steps): 4.2 min on 16 vCPUs (AMD EPYC)"}, {"method": "HSE06", "program": "our DFT code", "values": {"formation energy": -0.733}, "volume_above_measured_percent": 2.4}, {"method": "HSE06+D3", "program": "our DFT code", "values": {"formation energy": -0.761}, "volume_above_measured_percent": -3.4, "vCPU_hours": 0.79, "longest_run": "Our DFT code, HSE06+D3 relaxation (8 atoms, 72 k-points, 5 steps): 2.2 min on 16 vCPUs (AMD EPYC)"}, {"method": "HSEsol", "program": "our DFT code", "values": {"formation energy": -0.75}, "volume_above_measured_percent": -1.2, "vCPU_hours": 1.2, "longest_run": "Our DFT code, HSEsol relaxation (8 atoms, 72 k-points, 5 steps): 3.7 min on 16 vCPUs (Intel Xeon)"}, {"method": "PBE0", "program": "our DFT code", "values": {}, "volume_above_measured_percent": 2.4, "vCPU_hours": 0.84, "longest_run": "Our DFT code, PBE0 relaxation (8 atoms, 72 k-points, 4 steps): 2.5 min on 16 vCPUs (AMD EPYC)"}, {"method": "r²SCAN0", "program": "our DFT code", "values": {"formation energy": -0.771}, "volume_above_measured_percent": 1.2, "vCPU_hours": 0.9, "longest_run": "Our DFT code, r²SCAN0 relaxation (8 atoms, 72 k-points, 5 steps): 2.7 min on 16 vCPUs (AMD EPYC)"}, {"method": "r²SCANh", "program": "our DFT code", "values": {"formation energy": -0.782}, "volume_above_measured_percent": 1.6, "vCPU_hours": 0.81, "longest_run": "Our DFT code, r²SCANh relaxation (8 atoms, 72 k-points, 4 steps): 2.3 min on 16 vCPUs (AMD EPYC)"}, {"method": "HSE06, corrected for spin–orbit coupling", "program": "our DFT code", "structure_from": "HSE06", "spin_orbit_shift_from": {"formation energy": "r²SCAN+SOC in VASP"}, "values": {"formation energy": -0.727}}], "the RPA": [{"method": "RPA", "program": "VASP 6.6.1", "structure_from": "r²SCAN", "uncertainty_of_the_calculation": {"formation energy": 0.05}, "notes": ["The RPA's orbitals, r²SCAN's and not PBEsol's, were chosen here partly because they matched measured energies and volumes slightly better, in tests that may have included this crystal."], "values": {"formation energy": -0.74}}]}, "without_a_value": [{"methods": ["HSE06 in VASP"], "why": "Our set-up doesn't run it."}, {"methods": ["r²SCAN in ABINIT"], "why": "Our set-up doesn't run it."}, {"methods": ["r²SCAN-L in VASP"], "why": "Our set-up doesn't run it."}, {"methods": ["AFQMC on cohesion, on r²SCAN in our DFT code"], "why": "Our set-up doesn't run it: AFQMC isn't set up for Ho, for want of an atomic dataset with which its Hartree–Fock and RPA parts are known to be sound."}, {"methods": ["diffusion Monte Carlo on cohesion, on r²SCAN in our DFT code"], "why": "Our set-up doesn't run it: This tool has no energy for a free atom of Ho."}], "notes_on_the_results": {"notes_on_several_methods": [{"methods": ["r²SCAN", "r²SCAN+rVV10", "r²SCAN+rVV10, corrected for spin–orbit coupling", "r²SCAN, corrected for spin–orbit coupling"]}]}}